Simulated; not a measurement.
{"formula": "Pd2Sn", "space_group": "Pnma", "property": "surface energy and work function", "of": {"face": "(0 0 1)", "termination": "Pd, with Sn at 0.78 Å beneath it as cut"}, "method": {"name": "r²SCAN on a slab", "program": "dft", "known_error": "In our r²SCAN tests, work functions were 0.2 eV too low on average and up to 0.7 (37 faces of 16 crystals), and five elements' mean surface energies within 21% of measurement; compounds' are untested."}, "notes": ["The surface stress is rough: in our test on one face of a metal, it went from 0.8 to 1.9 N/m with the mesh and the thickness.", "The cut breaks 32.4 Pd–Pd (2.93 to 3.14 Å) and 24.3 Pd–Sn (2.68 to 2.97 Å) bonds per nm², for the two new faces together.", "The slab is bare and stoichiometric. A learned potential (PET-OMat) chose its cut and starting positions, from which r²SCAN relaxed it. A reconstruction may have been missed, and no other thickness was tried.", "The values leave out spin–orbit coupling."], "values": {"surface_energy_J_per_m2": 1.26, "work_function_eV": 4.49, "tensile_surface_stress_averaged_over_directions_N_per_m": 1.9, "outer_atoms_move_out_from_slab_middle_A": {"Pd": -0.22}}, "structure": {"cell": {"a": 5.701, "b": 4.335, "c": 8.16}, "sites": [["Pd", "4c", 0.0479, 0.25, 0.2079], ["Pd", "4c", 0.1718, 0.25, 0.5603], ["Sn", "4c", 0.205, 0.25, 0.8881]], "relaxed_in": "r²SCAN", "starting_structure": "a calculated one from the Materials Project", "slab": {"atoms": 24, "thickness_A": 16.3, "surface_cell": {"a": 4.33, "b": 5.7, "gamma": 90.0}}}, "ground_state": {"method": "r²SCAN", "program": "dft", "energy_above_hull_meV_per_atom": 0, "magnetic_order": "none"}, "notes_on_the_results": {"notes": ["Another cut of this face gives 1.31 J/m²."]}, "run_times": {"this_property": ["The learned potential PET-OMat, first guess at the structure, which DFT may not use (12 atoms): 11 s on 4 vCPUs (AMD EPYC).", "The learned potential PET-OMat, screening and relaxations of candidate slabs, 3 runs (at most 112 atoms): from 32 s (1 face) to 3.5 min (14 faces) on 16 vCPUs, summing to 4.8 min.", "r²SCAN relaxation in a fixed cell, 5 runs (cell with vacuum): from 30 s (24 atoms, 45 k-points, 5 steps) to 61 s (36 atoms, 36 k-points, 5 steps) on 16 vCPUs (AMD EPYC), summing to 3.7 min.", "r²SCAN single point, 8 runs: from 18 s (12 atoms, 1,040 k-points) to 63 s (24 atoms, 130 k-points, cell with vacuum) on 16 vCPUs, summing to 5.0 min.", "Together these used 3.6 vCPU-hours.", "These runs were for 5 cuts of its faces together."]}}